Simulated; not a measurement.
{"formula": "Ca2PbMgTe4", "space_group": "P2/m", "property": "spin–orbit splittings at the band edges", "method": {"name": "r²SCAN with spin–orbit coupling", "program": "dft", "known_error": "In our tests on 11 semiconductors with no atom heavier than tellurium, r²SCAN's split-off energies were typically 5% under the measured ones (in Carrier and Wei, arXiv:cond-mat/0403409), while its gaps are usually too narrow, and its spin splittings have had only one test against measurement (Sakano et al., arXiv:1205.3005)."}, "notes": ["The bands, and so the gap, were made self-consistent with spin–orbit coupling, with no atom moved.", "The crystal has an inversion, which with time reversal keeps every level twofold, so no band's spins are split.", "Coordinates of k are in the reciprocal axes of the conventional cell.", "The remaining notes are on the crystal's structure and ground state.", "With spin–orbit coupling a gap in r²SCAN+rVV10 is usually too narrow, so it needn't be nearer the real one than the gap without."], "caution": "The crystal's structure or ground state is in some doubt; see the notes after the results.", "values": {"r²SCAN_gap_without_the_coupling_eV": 2.01, "r²SCAN_gap_with_the_coupling_eV": 1.88, "valence_top_at": "zone-boundary point k = (0, 0, 0.5)", "conduction_bottom_at": "zone-boundary point k = (0.5, 0.5, −0.5)", "valence_spin_splitting_meV": 0, "valence_spin_splitting_coefficient_α_eV_Å": 0, "conduction_spin_splitting_meV": 0, "conduction_spin_splitting_coefficient_α_eV_Å": 0}, "structure": {"cell": {"a": 7.719, "b": 4.45, "c": 7.726, "beta": 109.33}, "sites": [["Ca", "1a", 0, 0, 0], ["Ca", "1f", 0, 0.5, 0.5], ["Pb", "1e", 0.5, 0.5, 0], ["Mg", "1g", 0.5, 0, 0.5], ["Te", "2m", 0.2515, 0, 0.7379], ["Te", "2n", 0.2605, 0.5, 0.2654]], "relaxed_in": "r²SCAN+rVV10", "starting_structure": "a calculated one from the Alexandria database"}, "ground_state": {"method": "r²SCAN+rVV10", "program": "dft", "energy_above_hull_meV_per_atom": 52, "magnetic_order": "none"}, "notes_on_the_results": {"notes": ["Without the coupling, the valence edge at the zone-boundary point k = (0, 0, 0.5) has three levels within 418 meV. With it, the second pair of levels there lies 290 meV lower than the first, and the third 560 meV lower. The closest fit to one threefold level has a split-off energy of 314 meV. That doesn't count as a value, since levels so far apart may be unrelated, and fit by chance.", "Without the coupling, the conduction edge isn't a threefold level that lies clear of the other bands, so it gets no split-off energy.", "The remaining notes are on the crystal's structure and ground state.", "Spin–orbit coupling narrows the gap in r²SCAN+rVV10 little, if at all. In our tests on such compounds of Pb, Bi or Po, that gap was typically 20 to 30% narrower than HSE06's, which may itself be too wide."]}, "run_times": {"this_property": ["r²SCAN single point, 2 runs (8 atoms): 8 s (36 k-points) and 18 s (144 k-points) on 4 vCPUs (Intel Xeon).", "r²SCAN single point with band energies, 2 runs (8 atoms, 36 k-points): 12 s (bands at 19 k-points) and 19 s (bands at 95 k-points) on 4 vCPUs (Intel Xeon).", "r²SCAN+SOC single point with band energies (8 atoms, 36 k-points, with a search for the band edges over many further k-points): 14 s on 16 vCPUs (Intel Xeon).", "Together these used 7.5 vCPU-minutes."]}}